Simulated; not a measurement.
{"formula": "ScMgHfFe", "space_group": "P4mm", "property": "orbital make-up of the electronic states", "method": {"name": "r²SCAN, with Löwdin's projections of the states", "program": "our DFT code", "known_error": "In our tests on 61 crystals, our DFT code and VASP agreed within 0.05 eV on a centre and 1 point on a share nine times in ten, but another choice of orbitals often changes a share by 10 to 60% of itself, and typically moves a centre by 0.1 eV, or by 0.3 for an early metal's d and 0.7 for a metal's p."}, "notes": ["Our DFT code projects the states on free atoms' orbitals, made orthogonal by Löwdin's method, and our own script averages over energy, so counts and shares are approximate.", "A shell's centre is the mean energy of the middle 80% of its filled states, over all its element's atoms, and its marks are the means around their 10% and 90% points. Its count includes its share of the bonds, so a formally empty shell has one too.", "Energies are from the Fermi level, and states are counted down to −12 eV, or −17 for Sc 3d and Hf 5d. A shell may have gaps between its marks, so its centre is a mean and needn't be a level. Weight in a distant band can pull a mark far out, and the centre too.", "Densities of states are of both spins, and are converged to about 5%, except beside narrow peaks and in dips. Those at the Fermi level are averaged over about 0.1 eV, so beside a steep edge they take in its tail.", "The rest of the states lies in shells that aren't named, such as most elements' outer s, or in no orbital, as between the atoms. Most metals' empty p shells aren't projected on, so their neighbours' counts and shares take in part of that weight.", "The d shell of Sc is wide enough to take in part of the neighbours' states, so its weight in the filled states and at the Fermi level can be too high.", "These states are calculated without spin–orbit coupling, which would split Hf 5d.", "The remaining notes are on the crystal's structure and ground state.", "r²SCAN puts the magnetic metals Cr, Fe and Co too low in energy beside many of their compounds, so one that has been made can seem unstable, most of all where that element is among its competing phases.", "r²SCAN can give a metal moments that are too large, or that the real one lacks, and can choose the wrong order."], "caution": "The crystal's structure or ground state is in some doubt; see the notes after the results.", "structure": {"cell": {"a": 3.229, "c": 7.484}, "sites": [["Sc", "1a", 0, 0, 0], ["Mg", "1b", 0.5, 0.5, 0.3039], ["Hf", "1a", 0, 0, 0.6014], ["Fe", "1b", 0.5, 0.5, 0.7823]], "relaxed_in": "r²SCAN", "starting_structure": "a calculated one from the Alexandria database"}, "values": {"filled_shells": {"Sc 3d": {"electrons_per_atom": 2.0, "centre_eV": -1.52, "lower_mark_eV": -3.2, "upper_mark_eV": -0.4}, "Hf 5d": {"electrons_per_atom": 3.3, "centre_eV": -2.08, "lower_mark_eV": -3.7, "upper_mark_eV": -0.6}, "Fe 3d": {"electrons_per_atom": 6.9, "centre_eV": -1.75, "lower_mark_eV": -3.0, "upper_mark_eV": -0.6}}, "states_at_the_fermi_level_per_eV_per_atom": 0.44, "mean_states_per_eV_per_atom_in_ranges_from_the_fermi_level": {"−1.5 to 0 eV": 0.98, "−0.3 to 0 eV": 0.46, "0 to 0.3 eV": 0.64, "0 to 1.5 eV": 0.91}, "shares_at_the_fermi_level_percent": {"Sc 3d": 30, "Hf 5d": 27, "Fe 3d": 15, "the rest": 28}, "states_at_the_fermi_level_per_eV_per_atom_of_its_element": {"Sc 3d": 0.52, "Hf 5d": 0.47, "Fe 3d": 0.27}}, "ground_state": {"method": "r²SCAN", "program": "our DFT code", "energy_above_hull_meV_per_atom": 87, "magnetic_order": "ferromagnetic", "kind_of_order_is_decided_in_this_method": false}, "notes_on_the_results": {"notes": ["Within 1.5 eV of the Fermi level the density of states, per eV and atom and averaged over about 0.1 eV, is highest (1.47) at the lower end of that range. Within 1.5 eV of the Fermi level it is lowest (0.41) at −0.10 eV.", "The remaining notes are on the crystal's structure and ground state.", "The magnetic order is undecided, since the lowest states are too close to rank with confidence."]}, "run_times": {"this_property": ["Our DFT code, r²SCAN single point with density of states (4 atoms, 605 k-points, 3,600-point k-mesh for the density of states, spin-polarised): 60 s on 4 vCPUs (AMD EPYC)."]}}